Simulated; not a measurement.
{"formula": "PbB12H12", "space_group": "P31c", "property": "spin–orbit splittings at the band edges", "method": {"name": "r²SCAN with spin–orbit coupling", "program": "dft", "known_error": "In our tests on 11 semiconductors with no atom heavier than tellurium, r²SCAN's split-off energies were typically 5% under the measured ones (in Carrier and Wei, arXiv:cond-mat/0403409), while its gaps are usually too narrow, and its spin splittings have had only one test against measurement (Sakano et al., arXiv:1205.3005)."}, "notes": ["The bands, and so the gap, were made self-consistent with spin–orbit coupling, with no atom moved.", "Coordinates of k are in the reciprocal axes of the conventional cell.", "The remaining notes are on the crystal's structure and ground state.", "The gap in r²SCAN is typically 20 to 30% too narrow, by our tests.", "With spin–orbit coupling a gap in r²SCAN is usually too narrow, so it needn't be nearer the real one than the gap without."], "structure": {"cell": {"a": 7.058, "c": 11.474}, "sites": [["Pb", "2b", "1/3", "2/3", -0.0087], ["B", "6c", 0.0721, 0.4754, 0.3353], ["B", "6c", 0.1402, 0.7367, 0.3915], ["B", "6c", 0.1719, 0.5468, 0.4796], ["B", "6c", 0.2144, 0.7103, 0.2468], ["H", "6c", 0.005, 0.7862, 0.4124], ["H", "6c", 0.0614, 0.4617, 0.5639], ["H", "6c", 0.1128, 0.452, 0.812], ["H", "6c", 0.1294, 0.7427, 0.1644]], "relaxed_in": "r²SCAN", "starting_structure": "a guess, made by putting other elements into another crystal's structure, and relaxing or resizing it with learned potentials"}, "values": {"r²SCAN_gap_without_the_coupling_eV": 4.39, "r²SCAN_gap_with_the_coupling_eV": 3.5, "valence_top_at": "Γ", "conduction_bottom_at": "near k = (0.37, 0.25, 0)", "valence_spin_splitting_meV": 0, "valence_spin_splitting_coefficient_α_eV_Å": "under 0.05", "conduction_spin_splitting_meV": 37}, "ground_state": {"method": "r²SCAN", "program": "dft", "energy_above_hull_meV_per_atom": 0, "magnetic_order": "none"}, "notes_on_the_results": {"notes": ["Without the coupling, neither edge is a threefold level that lies clear of the other bands, so no split-off energy is given.", "Spins at the valence edge: the band's two branches lie within 1 meV of each other. Near Γ they have no splitting that is linear in k, or one with a coefficient under 0.05 eV Å. The fit gives about 0.005, which is too small to be resolved here.", "Spins at the conduction edge: the band's two branches lie 37 meV apart. The edge is a valley away from the k-points at which time reversal makes them meet, so it has no linear coefficient. Of such points the band comes nearest to the edge at M, 52 meV higher, near which its branches part by 2αk, with α of 0.41 eV Å along [2 1 0], 0.32 roughly along [0 1 0], and next to nothing at right angles to both."]}, "run_times": {"this_property": ["r²SCAN+SOC single point with band energies (50 atoms, 32 k-points, with a search for the band edges over many further k-points): 50 s on 16 vCPUs (AMD EPYC)."]}}